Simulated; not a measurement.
{"formula": "Y3Se4", "space_group": "I4/mmm", "property": "relaxed structure and formation energy", "method": {"name": "r²SCAN+rVV10", "program": "dft"}, "notes": ["A learned potential took the relaxation's first steps, and DFT finished it. No distortion of lower symmetry was looked for, except any that an order of spins or orbitals brings, so the crystal may be unstable against one.", "The hull is built from a list of measured and predicted phases of these elements, in the same method. Most of those were relaxed by a learned potential and then loosely by DFT, which in a few left the potential's cell as it was.", "In our tests the cohesive energies of 22 transition metals missed by 0.4 eV per atom on average, and a compound carries its elements' errors in proportion.", "The states at the Fermi level are averaged over about 0.1 eV.", "A label such as Y1 counts that element's sites, in the structure's order.", "The formation energy is relative to hcp Y (ferromagnetic in r²SCAN+rVV10, unlike the real metal; the moments lower that metal by about 40 meV per Y atom) and trigonal Se."], "structure": {"cell": {"a": 5.714, "c": 11.314}, "sites": [["Y", "2a", 0, 0, 0], ["Y", "4d", 0, 0.5, 0.25], ["Se", "4c", 0, 0.5, 0], ["Se", "4e", 0, 0, 0.2528]], "relaxed_in": "r²SCAN+rVV10", "before_relaxation": {"source": "a calculated one from the Alexandria database", "space_group": "I4/mmm", "cell": {"a": 5.757, "c": 11.398}, "sites": [["Y", "2a", 0, 0, 0], ["Y", "4d", 0, 0.5, 0.25], ["Se", "4c", 0, 0.5, 0], ["Se", "4e", 0, 0, 0.2527]]}}, "values": {"formation_energy_eV_per_atom": -2.146, "energy_above_hull_meV_per_atom": 36, "cohesive_energy_eV_per_atom": 5.55, "band_gap_eV": 0.0, "states_at_fermi_level_per_eV_per_atom": 0.25, "unenhanced_sommerfeld_coefficient_mJ_per_K2_per_mol_of_atoms": 0.58, "density_g_per_cm3": 5.24, "volume_Å3_per_atom": 26.39, "magnetic_order": "none", "dimensions_of_bonding": 3, "is_polar": false, "nearest_neighbours_Å": {"Y–Se": 2.83}, "neighbours": {"Y1": "6 Se at 2.86 Å [YSe₆ octahedron]", "Y2": "6 Se (2 at 2.83 and 4 at 2.86 Å) [YSe₆ octahedron]", "Se1": "4 Y (2 at 2.83 and 2 at 2.86 Å)", "Se2": "5 Y at 2.86 Å"}, "lowest_mixture_of_other_formulas": [{"formula": "Y5Se6", "space_group": "C2/m", "share_of_atoms": 0.524, "formation_energy_eV_per_atom": -2.163, "structure_is_from": "Alexandria"}, {"formula": "Y2Se3", "space_group": "Fddd", "share_of_atoms": 0.476, "formation_energy_eV_per_atom": -2.192, "structure_is_from": "the Materials Project"}], "energy_above_that_mixture_meV_per_atom": 30}, "notes_on_the_results": {"notes": ["Through its 6 Se, Y1 shares edges with 8 Y, and corners with 4 Y (Y–Se–Y 180°). Through its 6 Se, Y2 shares edges with 8 Y, and corners with 6 Y (Y–Se–Y 179 to 180°).", "The crystal lies 36 meV per atom above another structure of this formula, one built by analogy with a form of Y₃Se₂S₂, in space group C2/m. That structure has a formation energy of −2.182 eV per atom and 26.8 Å³ per atom, and is listed with 7 atoms in its primitive cell. On its own mesh of k-points, that structure's gap is zero in r²SCAN+rVV10.", "No lower state came from starting with parallel spins."], "on_the_method": {"known_error": "On compounds with a large volume per atom in our tests, it missed measured formation enthalpies by 0.06 eV per atom and volumes by 1.7% on average. Its competing phases and elements may have used any of our builds. Put on one zero, their energies agreed within 0.13 meV per atom in nine of ten, but about one magnetic run in fifty ended in another state."}}, "run_times": {"relaxation_and_ground_state": ["The learned potential PET-MAD, first guess at the structure, which DFT may not use (7 atoms): 14 s on 4 vCPUs (AMD EPYC).", "r²SCAN+rVV10 single point, 5 runs (7 atoms): from 10 s (200 k-points, light settings) to 19 s (432 k-points) on 4 vCPUs (Intel Xeon), summing to 78 s.", "r²SCAN+rVV10 relaxation (7 atoms, 200 k-points, 5 steps): 11 s on 16 vCPUs (Intel Xeon).", "r²SCAN+rVV10 single point with band energies (7 atoms, 245 k-points, bands at 105 k-points): 6 s on 16 vCPUs (Intel Xeon).", "Together these used 11 vCPU-minutes."]}}